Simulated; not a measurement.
{"formula": "ZrMn6AlSn5", "space_group": "P-6m2", "property": "magnetic moments under pressure", "method": {"name": "r²SCAN, from cells of slightly less and more volume with the shape and atoms relaxed, at 0 K", "program": "dft", "known_error": "In our tests of r²SCAN on three strongly magnetic metals, the net moment's fall with pressure was within 12% of the measured one in two of them, but three times too small in YFe₂, and in 29 crystals whose d ln m/d ln V was 1 or more, another meta-GGA found no magnetic order in half, and typically differed by a factor of two in the rest."}, "notes": ["r²SCAN can give V, Cr or Mn moments that are too large, or that the real metal lacks, and may then make it far too soft. In one test, on ten metals in which a third or more of the atoms were of those elements and had at least 1 μB, three bulk moduli were 24 to 43% below the measured ones, and the rest within 18%.", "The values leave out spin–orbit coupling.", "The remaining notes are on the crystal's structure and ground state.", "r²SCAN can give a metal moments that are too large, or that the real one lacks, and can choose the wrong order.", "r²SCAN's large moments on Mn made several metals' volumes over 5% too large in our tests."], "caution": "The crystal's structure or ground state is in some doubt; see the notes after the results.", "values": {"log_moment_slope_with_log_volume": 1.02, "hydrostatic_bulk_modulus_GPa": 70.5}, "structure": {"cell": {"a": 5.492, "c": 9.015}, "sites": [["Zr", "1a", 0, 0, 0], ["Mn", "6n", 0.4966, 0.5034, 0.24], ["Al", "1c", "1/3", "2/3", 0], ["Sn", "1d", "1/3", "2/3", 0.5], ["Sn", "1e", "2/3", "1/3", 0], ["Sn", "1f", "2/3", "1/3", 0.5], ["Sn", "2g", 0, 0, 0.3307]], "relaxed_in": "r²SCAN", "starting_structure": "a calculated one, made by putting other elements into a structure from the Materials Project or the Crystallography Open Database and relaxing it with the learned potential PET-OMat"}, "ground_state": {"method": "r²SCAN", "program": "dft", "energy_above_hull_meV_per_atom": 21, "magnetic_order": "antiferromagnetic"}, "notes_on_the_results": {"notes": ["With 2% less and more volume (steps of 0.02 in ln V), and the shape and atoms relaxed, in the same magnetic order, the pressure changes by +1.43 and −1.39 GPa, which is a bulk modulus of 70.5 GPa. Each 1% of volume changes a by 0.37% and c by 0.27%.", "The integral of the spin density's size, which is 1.82 μB per atom, changes by −2.20% when squeezed and by +1.88% when stretched, so d ln m/d ln V is 1.02.", "The remaining notes are on the crystal's structure and ground state.", "In its magnetic order, a distortion strains the crystal by up to 0.5% and shifts atoms by up to 0.06 Å, which is averaged out in the structure that is given."]}, "run_times": {"this_property": ["r²SCAN relaxation in a fixed cell, 6 runs (26 atoms, 192 k-points, spin-polarised): from 3.0 min (3 steps) to 8.0 min (5 steps) on 16 vCPUs, summing to 30 min."]}}